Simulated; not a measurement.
{"formula": "Rb2Ca2(SO4)3", "space_group": "P2_13", "property": "elastic stiffness", "method": {"name": "r²SCAN, from the stresses under small strains with the atoms relaxed, at 0 K", "program": "dft", "known_error": "In our tests of r²SCAN on semiconductors and insulators without moments, the bulk modulus was typically 6% from the measured one (167 crystals), and the shear modulus 4%, mostly too high (57)."}, "notes": ["The remaining notes are on the crystal's structure and ground state.", "The gap in r²SCAN is typically 20 to 30% too narrow, by our tests."], "caution": "Some of these results are doubtful; see the notes after them.", "values": {"bulk_modulus_GPa": null, "shear_modulus_GPa": null, "young_modulus_GPa": null, "poisson_ratio": null, "elastically_stable": null, "elastic_constants_GPa": null, "density_g_per_cm3": 3.0}, "structure": {"cell": {"a": 10.609}, "sites": [["Rb", "4a", 0.0499, 0.0499, 0.0499], ["Rb", "4a", 0.8153, 0.8153, 0.8153], ["Ca", "4a", 0.3309, 0.3309, 0.3309], ["Ca", "4a", 0.5915, 0.5915, 0.5915], ["S", "12b", 0.0105, 0.2237, 0.3754], ["O", "12b", -0.0001, 0.0927, 0.3285], ["O", "12b", 0.0102, 0.0675, 0.7401], ["O", "12b", 0.0371, 0.8113, 0.2219], ["O", "12b", 0.0935, 0.8573, 0.7533]], "relaxed_in": "r²SCAN", "starting_structure": "a measured one from the Crystallography Open Database"}, "ground_state": {"method": "r²SCAN", "program": "dft", "energy_above_hull_meV_per_atom": 2, "magnetic_order": "none"}, "notes_on_the_results": {"notes": ["A strain of about 1% moves atoms by up to 0.55 Å, too far for the stresses to be taken as linear in it, so there are no reliable elastic constants. The crystal is very soft along that motion, or unstable. Atoms of the site O3, counting that element's sites in the structure's order, move furthest, one of them roughly along b, under the strain ε₂ = −1%, ε₅ = +1.5%.", "A linear fit to the stresses all the same gives, in GPa, C₁₁ = 26.5, C₁₂ = 24.3, C₄₄ = 21.7 (atoms relaxed under strains of about 1%). Hill's mean of those gives a bulk modulus of 25.0 GPa and a shear modulus of 8.0 GPa. These numbers may be far off, and don't count as results."]}, "run_times": {"this_property": ["r²SCAN relaxation in a fixed cell for the elastic constants, 2 runs (76 atoms, 3×3×3 k-mesh): 2.9 min (9 steps) and 3.3 min (10 steps) on 16 vCPUs (AMD EPYC)."]}}